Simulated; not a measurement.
{"formula": "CuZn2AlS4", "space_group": "I-42m", "property": "vacancy", "of": {"defect": "Cu vacancy", "charge": 0}, "method": {"name": "r²SCAN supercell, relaxed in a fixed cell", "program": "dft", "known_error": "In 25 pure metals the vacancy's energy was 0.3 eV from the measured one on average and up to 1.1 eV off, and five vacancies other than O's in compounds with a gap were 0.2 to 1.1 eV too low; no alloy or metallic compound was checked, and of magnetic compounds only two oxides, whose O vacancies were 0.3 and 0.9 eV too high."}, "notes": ["It is in a supercell of 64 atoms that repeats every 10.7 Å.", "In the compound the chemical potential of Cu is at most its element's, and wherever it is lower, the vacancy costs less by as much.", "This functional tends to spread holes that may really be localised, with a distortion and a deep level, and no starting structure was made to localise a single one.", "Only the neutral defect was calculated, though in a crystal with a gap a charged one may cost less.", "The remaining notes are on the crystal's structure and ground state.", "r²SCAN puts Cu's and Ag's filled d levels too high, so such a compound's gap is typically 0.6 to 1.1 eV too narrow, and can close."], "caution": "Some of these results are doubtful; see the notes after them.", "structure": {"cell": {"a": 5.343, "c": 10.63}, "sites": [["Cu", "2a", 0, 0, 0], ["Zn", "4d", 0, 0.5, 0.25], ["Al", "2b", 0, 0, 0.5], ["S", "8i", 0.2463, 0.2463, 0.3786]], "relaxed_in": "r²SCAN", "starting_structure": "a calculated one, made by putting other elements into a structure from the Materials Project or the Crystallography Open Database and relaxing it with the learned potential PET-OMat"}, "values": {"formation_energy_with_its_atom_put_in_its_element_eV": 0.95, "the_same_with_no_atom_moved_eV": 1.1, "element_as": "fcc Cu (space group Fm-3m)", "change_of_net_moment_muB": null}, "ground_state": {"method": "r²SCAN", "program": "dft", "energy_above_hull_meV_per_atom": 1, "magnetic_order": "none"}, "notes_on_the_results": {"notes": ["Relaxing moves the nearest atoms: 4 S by 0.03 Å inwards.", "It has no moment in this cell, where both spins share an odd number of electrons equally, though a lone vacancy would have at least one unpaired. The crystal's gap in r²SCAN is 2.19 eV, and the vacancy leaves 1.0 holes in the valence band or near it. Electrons or holes crowd the band of so small a cell, and an estimate of that, 0.25 eV, has been taken off the energy. Even so, the vacancy's energy can lie 0.5 eV from a lone one's.", "A learned potential (PET-OMat) gave DFT its first guess, and found no other low minimum by pushing the atoms around this vacancy."]}, "run_times": {"this_property": ["The learned potential PET-OMat, relaxations of a supercell with a vacancy (63 atoms, 1 defect position): 24 s on 16 vCPUs (AMD EPYC).", "r²SCAN relaxation in a fixed cell, 2 runs (9 k-points, 4 steps): 18 s (64 atoms) and 20 s (63 atoms) on 16 vCPUs (AMD EPYC).", "r²SCAN single point, 3 runs (63 atoms): from 16 s (16 k-points) to 28 s (9 k-points, spin-polarised) on 16 vCPUs (AMD EPYC), summing to 67 s.", "r²SCAN single point, 3 runs: from 7 s (8 atoms, 72 k-points) to 35 s (63 atoms, 9 k-points) on 4 vCPUs (AMD EPYC), summing to 50 s.", "Together these used 38 vCPU-minutes.", "Its runs, timed or not, include those on the perfect crystal, but not any shared ones behind its element's energy."]}}